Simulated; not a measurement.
{"title": "The resistivity that dilute Ni adds to CuAl2", "method": "Plane-wave PAW DFT in our DFT code, at 570 eV with a Fermi–Dirac smearing of 0.1 eV. In a small cell of 96 sites, r²SCAN relaxed each defect from one or more shaken starts with no symmetry, and the lowest end was searched for lower electronic and magnetic states in each functional but LAK, which is run without spin, and only where r²SCAN finds no moment. A moment that gains under 0.01 eV is dropped. That form, and up to two within 0.2 eV of it, were then relaxed with their symmetry held in a large cell of 192 sites at the crystal's own lattice, which chose between them. The resistivity is that of a lone defect in the infinite metal, to all orders in the large cell's self-consistent potential (on 3×3×3 k-points), and is averaged over its equivalent sites and orientations. One at.% is one defect for each 100 of the crystal's atoms. PBEsol, RPBE and LAK take the same structure, scaled to their own volume of the crystal. It's the cold, dilute limit, with no phonons, clusters or Kondo effect, and with no spin–orbit coupling unless that is named.", "our tests": "In our r²SCAN tests on about ten symmetric defects in six good metals, a denser mesh or a smearing of 0.04 eV changed the resistivity by at most 2%, and a cell of half the size by at most 4% (or 5% for one very weak scatterer). On 28 impurities' places, about twice as many fresh starts of the same kinds found nothing lower by more than about 0.01 eV, but other kinds of start often did. The functionals' spread is no bound on the error. Where H, B, C, N, O, F, P, S, Cl or Ar stands for a host atom, it was also searched from farther off that site. That found a lower form or pair at about one site in five, as their records say. Other guests had that search only in a few roomy hosts. About 600 of the searched sites also had a wider search in VASP, which led to a still lower form or pair at about 4% of them, so some of the rest probably have one too.", "lab check": "This method passed its lab check on elemental metals. The main method differed from the measured residual resistivities of 67 solutes and vacancies, in 12 elemental metals, by 30% on average, where our limit for passing is 35%. The 6 vacancies were off by a factor of 1.6 on average (5 too high), and the 12 solutes in cobalt by a factor of 1.6 on average (11 too low). The worst was a magnetic solute, too low by a factor of 4.9 in r²SCAN, but within a quarter in three other functionals. The main method differed from 6 less certain values, among them Ru's only two, by a factor of 2.3 on average. We found no measurement for Rh, Ir or a compound.", "host": {"formula": "CuAl2", "structure": "θ phase", "space group": "I4/mcm (140)", "a, b and c in r²SCAN, Å": [6.001, 6.001, 4.8]}, "defects": [{"defect": "Ni on the Cu site", "the added resistivity in the dilute limit, in µΩ·cm per at.%, as a mean over directions": {"r²SCAN": 0.67, "PBEsol": 0.602, "RPBE": 0.593, "LAK": 0.724}, "the methods' range, as % of their mean": 20, "that resistivity along each axis, in r²SCAN": {"a": 0.649, "c": 0.711}, "that resistivity from the small cell, in r²SCAN": {"relaxed": 0.672, "with the host's atoms left on their sites": 0.74}, "the relaxed defect, in r²SCAN": {"nearest atoms' distances from it, Å (and those of their sites in the perfect crystal)": ["2 Cu at 2.42 (2.40)", "8 Al at 2.50 (2.56)"], "largest move of a host atom, Å": 0.06, "swelling of the crystal at a fixed number of sites, Å³, from the stress": -2.8, "Bader charge, e": -2.91, "host atoms' median Bader charges, e": {"Cu": -2.11, "Al": 1.05}}, "search": {"starts": 1}}, {"defect": "Ni on the Al site", "the added resistivity in the dilute limit, in µΩ·cm per at.%, as a mean over directions": {"r²SCAN": 6.1, "PBEsol": 5.47, "RPBE": 5.15, "LAK": 6.38}, "the methods' range, as % of their mean": 21, "that resistivity along each axis, in r²SCAN": {"a": 6.43, "c": 5.45}, "that resistivity from the small cell, in r²SCAN": {"relaxed": 6.04, "with the host's atoms left on their sites": 7.24}, "the relaxed defect, in r²SCAN": {"nearest atoms' distances from it, Å (and those of their sites in the perfect crystal)": ["1 Al at 2.48 (2.65)", "4 Cu at 2.61 (2.57)", "2 Al at 2.68 (2.88)", "4 Al at 2.98 (3.04)"], "largest move of a host atom, Å": 0.21, "distance from the site's middle, Å": 0.06, "swelling of the crystal at a fixed number of sites, Å³, from the stress": -7.1, "Bader charge, e": -0.68, "host atoms' median Bader charges, e": {"Cu": -2.1, "Al": 1.05}}, "search": {"starts": 1}, "doubts": ["Some of these results are doubtful; see the notes after them."], "notes_on_the_results": {"doubts": ["In r²SCAN it lies 0.7 eV above two separate defects, Ni on the Cu site and Cu on the Al site, so it's probably only metastable against parting into those."]}}], "where it sits": {"about": "Each place's energy over the lowest one's, in eV, with any host atom that it replaces returned to the crystal. Vibrations are left out, and this doesn't say how much dissolves. The energies depend on the host's chemical potentials, and are given at the two outer bounds, where one of its own point defects costs nothing. A compound that forms a second phase first can stop an eV or more short of either. A functional is left out if those defects lack it, or if in it they would form by themselves. A place that is lowest at both bounds is lowest at any composition, and otherwise these don't settle it.", "at the bound that is rich in Cu": {"on the Cu site": {"r²SCAN": 0.0, "PBEsol": 0.0, "RPBE": 0.0}, "on the Al site": {"r²SCAN": 0.68, "PBEsol": 0.66, "RPBE": 0.65}}, "at the bound that is rich in Al": {"on the Cu site": {"r²SCAN": 0.0, "PBEsol": 0.0, "RPBE": 0.0}, "on the Al site": {"r²SCAN": 2.02, "PBEsol": 2.0, "RPBE": 1.78}}, "halfway between those": {"on the Cu site": {"r²SCAN": 0.0, "PBEsol": 0.0, "RPBE": 0.0}, "on the Al site": {"r²SCAN": 1.35, "PBEsol": 1.33, "RPBE": 1.22}}}, "series": ["The resistivity of Ni in place of an atom in conductors for wiring", "The resistivity of foreign atoms on the Cu site of CuAl2", "The resistivity of foreign atoms on the Al site of CuAl2"], "structures, in r²SCAN": {"crystal": {"primitive vectors, Å": [[0.0, 0.0, -4.8004], [3.0007, -3.0007, -2.4002], [-3.0007, -3.0007, 2.4002]], "atoms, Å": ["Cu 0 0 -1.2001", "Cu 0 0 -3.6003", "Al 0.9557 -2.045 -2.4002", "Al -0.9557 -3.9564 -2.4002", "Al -0.9557 -2.045 0", "Al 0.9557 -3.9564 -4.8004"], "supercell, in primitive vectors": [[4, -2, 2], [2, -2, -2], [0, 2, -2]]}, "Ni on the Cu site": {"place in the crystal, Å": [0.0, 0.0, -1.2], "nearest atoms, from there": ["Ni 0 0 0", "Cu 0 0 -2.419", "Cu 0 0 2.419", "Al 0.934 -2 -1.175", "Al -0.934 -2 1.175", "Al 0.934 2 1.175", "Al 2 -0.934 1.175", "Al 2 0.934 -1.175", "Al -0.934 2 -1.175", "Al -2 0.934 1.175", "Al -2 -0.934 -1.175", "Cu -2.996 -2.996 0", "Cu 2.996 2.996 0", "Cu -2.996 2.996 0", "Cu 2.996 -2.996 0", "Al -0.951 -3.955 -1.2", "Al -3.955 0.951 -1.2", "Al 3.955 0.951 1.2", "Al 3.955 -0.951 -1.2", "Al 0.951 -3.955 1.2", "Al 0.951 3.955 -1.2", "Al -0.951 3.955 1.2", "Al -3.955 -0.951 1.2"]}, "Ni on the Al site": {"place in the crystal, Å": [0.956, -2.045, -2.4], "nearest atoms, from there": ["Ni -0.041 -0.041 0", "Al -1.792 -1.792 0", "Cu -0.998 2.078 1.186", "Cu -0.998 2.078 -1.186", "Cu 2.078 -0.998 -1.186", "Cu 2.078 -0.998 1.186", "Al 0.998 0.998 2.238", "Al 0.998 0.998 -2.238", "Al -1.88 0.019 2.349", "Al 0.019 -1.88 -2.349", "Al -1.88 0.019 -2.349", "Al 0.019 -1.88 2.349", "Al 2.971 1.055 0", "Al 1.055 2.971 0", "Al 1.084 -2.988 0", "Al -2.988 1.084 0", "Cu -0.957 -3.946 1.194", "Cu -0.957 -3.946 -1.194", "Cu -3.946 -0.957 1.194", "Cu -3.946 -0.957 -1.194", "Cu -0.952 2.049 -3.588", "Cu 2.049 -0.952 -3.588", "Cu -0.952 2.049 3.588", "Cu 2.049 -0.952 3.588", "Al 4.119 -1.923 0", "Al -1.923 4.119 0"]}}, "run_times": ["r²SCAN relaxation of the perfect crystal in our DFT code (6 atoms): 16 s on 8 vCPUs (AMD EPYC).", "r²SCAN relaxations from several starts, without symmetry, in our DFT code, 2 runs (96 atoms): 706 to 861 s each on 16 vCPUs (AMD EPYC).", "r²SCAN search for lower electronic states in our DFT code, 2 runs (96 atoms): 337 to 354 s each on 16 vCPUs (AMD EPYC).", "PBEsol stresses of the perfect crystal, for its volume, in our DFT code (6 atoms): 25 s on 8 vCPUs (AMD EPYC).", "PBEsol search for lower electronic states in our DFT code, 2 runs (96 atoms): 192 to 233 s each on 16 vCPUs (AMD EPYC).", "RPBE stresses of the perfect crystal, for its volume, in our DFT code (6 atoms): 25 s on 8 vCPUs (AMD EPYC).", "RPBE search for lower electronic states in our DFT code, 2 runs (96 atoms): 178 to 242 s each on 16 vCPUs (AMD EPYC).", "r²SCAN relaxation in our DFT code, 2 runs (192 atoms): 91 to 156 s each on 16 vCPUs (AMD EPYC).", "r²SCAN residual resistivity in our DFT code, 6 runs (96 to 192 atoms): 66 to 218 s each on 16 vCPUs (AMD EPYC).", "PBEsol residual resistivity in our DFT code, 2 runs (192 atoms): 166 to 198 s each on 16 vCPUs (AMD EPYC).", "RPBE residual resistivity in our DFT code, 2 runs (192 atoms): 199 to 241 s each on 16 vCPUs (AMD EPYC).", "LAK stresses of the perfect crystal, for its volume, in our DFT code (6 atoms): 29 s on 8 vCPUs (AMD EPYC).", "LAK residual resistivity in our DFT code, 2 runs (192 atoms): 236 to 246 s each on 16 vCPUs (AMD EPYC).", "r²SCAN single point on the perfect supercell in our DFT code, 2 runs (96 to 192 atoms): 13 to 20 s each on 16 vCPUs (AMD EPYC).", "PBEsol single point on the perfect supercell in our DFT code (192 atoms): 22 s on 16 vCPUs (AMD EPYC).", "RPBE single point on the perfect supercell in our DFT code (192 atoms): 16 s on 16 vCPUs (AMD EPYC).", "r²SCAN stresses of the perfect crystal, for its volume, in our DFT code (6 atoms): 40 s on 8 vCPUs (AMD EPYC)."]}